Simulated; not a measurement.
{"formula": "Rb2SnAsH", "space_group": "P2_1/m", "property": "band gap", "method": {"name": "HSE06, without phonons or spin–orbit coupling, but for the values that name the coupling", "program": "dft", "known_error": "In our tests on 150 semiconductors to which it gave 1 to 4 eV, HSE06 missed the measured gap by 0.3 eV on average, and was up to about 1 eV too narrow in ionic ones."}, "notes": ["The change that spin–orbit coupling makes to the gap is from HSE06 made self-consistent with it.", "Coordinates of k are in the reciprocal axes of the conventional cell."], "values": {"band_gap_eV": 1.09, "gap_type": "direct", "valence_top_at": "zone-boundary point k = (0.5, 0, −0.5)", "conduction_bottom_at": "zone-boundary point k = (0.5, 0, −0.5)", "least_direct_gap_eV": 1.09, "band_gap_with_spin_orbit_eV": 1.08, "least_direct_gap_with_spin_orbit_eV": 1.08}, "structure": {"cell": {"a": 6.907, "b": 4.174, "c": 10.957, "beta": 101.4}, "sites": [["Rb", "2e", 0.205, 0.25, 0.4016], ["Rb", "2e", 0.7183, 0.25, 0.9418], ["Sn", "2e", 0.685, 0.25, 0.3056], ["As", "2e", 0.1593, 0.25, 0.799], ["H", "2e", 0.4352, 0.25, 0.2071]], "relaxed_in": "r²SCAN+rVV10", "starting_structure": "a calculated one from the Alexandria database"}, "ground_state": {"method": "r²SCAN+rVV10", "program": "dft", "energy_above_hull_meV_per_atom": 0, "band_gap_eV": 0.79, "band_gap_with_spin_orbit_eV": 0.78, "magnetic_order": "none"}, "run_times": {"this_property": ["HSE06 single point with band energies, 2 runs (10 atoms): 7 s (12 k-points, bands at 2 k-points) and 26 s (70 k-points, bands at 4 k-points) on 16 vCPUs (AMD EPYC).", "HSE06+SOC single point with band energies (10 atoms, 12 k-points, bands at 2 k-points): 38 s on 16 vCPUs (AMD EPYC).", "Together these used 19 vCPU-minutes."]}}